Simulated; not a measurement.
{"formula": "Rb2Ce2ScS6", "space_group": "C2/m", "property": "relaxed structure and formation energy", "method": {"name": "r²SCAN+rVV10", "program": "dft", "known_error": "On compounds with a large volume per atom in our tests, it missed measured formation enthalpies by 0.06 eV per atom and volumes by 1.7% on average. Its competing phases and elements may have used any of our builds. Put on one zero, their energies agreed within 0.13 meV per atom in nine of ten, but about one magnetic run in fifty ended in another state."}, "notes": ["A learned potential took the relaxation's first steps, and DFT finished it. No distortion of lower symmetry was looked for, except any that an order of spins or orbitals brings, so the crystal may be unstable against one.", "The hull is built from a list of measured and predicted phases of these elements, in the same method. Most of those were relaxed by a learned potential and then loosely by DFT, which in a few left the potential's cell as it was.", "In our tests the cohesive energies of 22 transition metals missed by 0.4 eV per atom on average, and a compound carries its elements' errors in proportion.", "The states at the Fermi level are averaged over about 0.1 eV.", "A label such as S1 counts that element's sites, in the structure's order.", "The formation energy is relative to bcc Rb, fcc Ce, hcp Sc (ferromagnetic in r²SCAN+rVV10, unlike the real metal; the moments lower that metal by about 40 meV per Sc atom) and orthorhombic S₈.", "Our list of phases has no other structure of this formula, so none was compared.", "r²SCAN leaves the 4f electron of trivalent Ce at the Fermi level, which can make an insulator a metal. A partly filled 4f shell has several states in r²SCAN, and a calculation can end in one that is up to 0.1 eV per atom above the lowest.", "r²SCAN+rVV10 can give a metal moments that are too large, or that the real one lacks, and can choose the wrong order.", "The moment on Ce is the spin alone, without the orbital moment, which opposes the spin and is usually larger."], "caution": "Some of these results are doubtful; see the notes after them.", "values": {"formation_energy_eV_per_atom": -2.051, "energy_above_hull_meV_per_atom": 32, "cohesive_energy_eV_per_atom": 5.05, "band_gap_eV": 0.0, "states_at_fermi_level_per_eV_per_atom": 0.93, "unenhanced_sommerfeld_coefficient_mJ_per_K2_per_mol_of_atoms": 2.2, "density_g_per_cm3": 3.55, "volume_Å3_per_atom": 29.31, "magnetic_order": "ferromagnetic", "kind_of_order_is_decided_in_this_method": false, "net_moment_μB_per_formula_unit": 1.0, "dimensions_of_bonding": 3, "is_polar": false, "nearest_neighbours_Å": {"Sc–S": 2.61, "Ce–S": 2.77, "Rb–S": 3.31}, "neighbours": {"Rb": "6 S (2 at 3.31, 2 at 3.32 and 2 at 3.40 Å)", "Ce": "6 S (2 at 2.77 and 4 at 2.78 Å) [CeS₆ octahedron, angles 81 to 96°]", "Sc": "6 S (2 at 2.61 and 4 at 2.64 Å) [ScS₆ octahedron]", "S1": "1 Sc at 2.61 Å, 2 Ce at 2.78 Å and 2 Rb at 3.31 Å", "S2": "1 Sc at 2.64 Å, 2 Ce at 2.77 and 2.78 Å and 2 Rb at 3.32 and 3.40 Å"}, "shortest_distances_of_other_pairs_Å": {"Ce–Ce": 3.98, "Rb–Rb": 3.99, "Ce–Sc": 4.0}, "lowest_mixture_of_other_formulas": [{"formula": "RbScS2", "space_group": "R-3m", "share_of_atoms": 0.364, "formation_energy_eV_per_atom": -2.024}, {"formula": "RbCeS2", "space_group": "R-3m", "share_of_atoms": 0.312, "formation_energy_eV_per_atom": -2.128, "structure_is_from": "the Materials Project"}, {"formula": "Ce3S5", "space_group": "Pnma", "share_of_atoms": 0.208, "formation_energy_eV_per_atom": -2.321, "structure_is_by_analogy": true}, {"formula": "RbCe2S6", "space_group": "Immm", "share_of_atoms": 0.117, "formation_energy_eV_per_atom": -1.725, "structure_is_by_analogy": true}], "energy_above_that_mixture_meV_per_atom": 32}, "structure": {"cell": {"a": 6.977, "b": 11.98, "c": 8.061, "beta": 106.85}, "sites": [["Rb", "4g", 0, 0.1688, 0], ["Ce", "4h", 0, 0.3338, 0.5], ["Sc", "2c", 0, 0, 0.5], ["S", "4i", 0.2506, 0, 0.3139], ["S", "8j", 0.2216, 0.1592, 0.6871]], "relaxed_in": "r²SCAN+rVV10", "before_relaxation": {"source": "a calculated one from the Alexandria database", "space_group": "C2/m", "cell": {"a": 7.026, "b": 12.07, "c": 8.154, "beta": 106.64}, "sites": [["Rb", "4g", 0, 0.1681, 0], ["Ce", "4h", 0, 0.3339, 0.5], ["Sc", "2c", 0, 0, 0.5], ["S", "4i", 0.2521, 0, 0.3169], ["S", "8j", 0.2202, 0.1598, 0.6839]]}}, "notes_on_the_results": {"notes": ["Through its 6 S, Ce shares edges with 3 Ce and 3 Sc. Through its 6 S, Sc shares edges with 6 Ce. That count leaves out Rb.", "The magnetic order is undecided, since the lowest states are too close to rank with confidence.", "Any gap is under 0.05 eV. Its Fermi level lies less than 0.1 eV above a gap of about 1.3 eV, with 1 electron between them for every 11 atoms, and less than 0.1 eV below a gap of about 0.5 eV, with 1 hole between them for every 11 atoms."]}, "run_times": {"relaxation_and_ground_state": ["The learned potential PET-MAD, first guess at the structure, which DFT may not use (11 atoms): 13 s on 4 vCPUs (AMD EPYC).", "r²SCAN+rVV10 single point (11 atoms, 30 k-points, spin-polarised): 2.6 min on 4 vCPUs (Intel Xeon).", "r²SCAN+rVV10 single point, 8 runs (spin-polarised): from 16 s (11 atoms, 96 k-points, light settings) to 5.0 min (22 atoms, 147 k-points) on 16 vCPUs, summing to 9.8 min.", "r²SCAN+rVV10 relaxation (11 atoms, 108 k-points, spin-polarised, 5 steps): 71 s on 16 vCPUs (AMD EPYC).", "r²SCAN+rVV10 single point (11 atoms, 100 k-points, light settings): 21 s on 4 vCPUs (Intel Xeon).", "r²SCAN+rVV10 single point, 6 runs (spin-polarised, light settings): from 13 s (11 atoms, 100 k-points) to 36 s (22 atoms, 60 k-points) on 16 vCPUs (AMD EPYC), summing to 2.1 min.", "r²SCAN+rVV10 single point with band energies, 2 runs (11 atoms, 294 k-points, spin-polarised): 63 s (bands at 22 k-points) and 1.9 min (bands at 221 k-points) on 16 vCPUs (AMD EPYC).", "Together these used 4.5 vCPU-hours."]}}